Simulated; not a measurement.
{"material": "Pnma YF₃(010) on Fm-3m TaC(100)", "what": "A dielectric film's permittivity, and the inverse capacitance of its ideal interface, calculated in r²SCAN+rVV10", "check_against_measurements": "The interface capacitance from this method failed its check against measurements, so it is only an ideal, abrupt interface's and shouldn't be taken for a real device's. On six measured capacitors it did worse than guessing, being about 60 m²/F too low for two of amorphous Al₂O₃, for which sapphire stood in, and from 7 too low to 9 too high for the others. The permittivities were far better than guessing, but also missed the bars that were set beforehand: the static one through a few crystals with soft modes, and the electronic one narrowly.", "cell": {"method": "Both lattices are from r²SCAN+rVV10 in VASP, and the electrode is strained to fit the film. This is the pair's smallest fit, whose faces needn't be those that would grow. The learned potential PET-MAD, with D3's dispersion, relaxed 32 placings and chose the endings and how the two lie. r²SCAN+rVV10 in our DFT code then relaxed the stack to 0.01 eV/Å, within any symmetry that it nearly had, and with the electrode's last 3 Å held where that potential left it. The DFT runs have no spin. It wasn't searched for unstable modes, and nothing tests whether the two would react.", "film": {"bulk_lattice_lengths_A": [6.37, 6.835, 4.34], "atoms": 128, "thickness_between_outer_atoms_A": 26.5, "plane_at_the_interface_before_relaxing": "4 F"}, "electrode": {"bulk_lattice_lengths_A": [4.455, 4.455, 4.455], "atoms": 60, "thickness_between_outer_atoms_A": 9.4, "plane_at_the_interface_before_relaxing": "6 Ta and 6 C", "strain_in_the_plane": "−2.6% and −4.7%"}, "shortest_distance_across": "2.31 Å, from the electrode's Ta to the film's F"}, "definitions": "The permittivity is along the film's normal. For a film of thickness t, 1/C per area is t/(ε ε₀) plus this one interface's inverse capacitance, and a capacitor's other interface adds its own. t counts from where the film would begin if all its atoms had the density of its middle, and each Å by which that plane is moved into the film adds 11.29/ε m²/F. A negative value only means that the film acts thinner than t. The added oxide thickness is the same quantity in Å of SiO₂. The electrode's imperfect screening is included. A small part of that, the Fermi level's rise within its bands, was worked out from its levels outside the program. Here t counts from 1.45 Å above the electrode's highest atom. Our DFT code's own output counts t from the input's dielectric_boundary, midway between the two sides, and lacks that small part, so it prints another value.", "with_relaxed_ions": {"method": "r²SCAN+rVV10, on 6×2 k-points with 0.15 eV of Gaussian smearing. A charged sheet over the film draws in 3×10¹² electrons per cm², and the values come from a straight line through the potential's change in the film. The ions relax in its field, at 0 K, with the film free along its normal and in shear but clamped in its plane. Constant forces cancel those that the first relaxation left.", "program": "Our DFT code (PAW, 500 eV)", "known_error": "The permittivity was a median of 4% from measurements at room temperature, on 39 crystals, but four of the five measured above 30 came out 18 to 110% too high. The inverse capacitance failed its check, and in trials on about 40 stacks a thicker film, a tighter relaxation or an electrode's finer k-mesh moved it by up to 0.8 m²/F, but for one that then fell into another structure.", "errors_from_the_lines_bend_and_any_leak_alone": {"permittivity": 0.002, "inverse_capacitance_m2_per_F": 0.004}, "static_permittivity": 8.95, "inverse_interface_capacitance_m2_per_F": -1.9, "added_oxide_thickness_A": -0.7}, "with_frozen_ions": {"method": "r²SCAN+rVV10, on 6×2 k-points with 0.15 eV of Gaussian smearing. A charged sheet over the film draws in 3×10¹² electrons per cm², and the values come from a straight line through the potential's change in the film. The ions are frozen.", "program": "Our DFT code (PAW, 500 eV)", "known_error": "The permittivity was 5% too high on average, against 36 measured crystals. This inverse capacitance wasn't compared with measurements. A k-mesh twice as fine moved it by up to 0.3 m²/F on ten electrodes. VASP repeated it within 0.5 on five of the six stacks that had a value in both codes.", "errors_from_the_lines_bend_and_any_leak_alone": {"permittivity": 0.0003, "inverse_capacitance_m2_per_F": 0.008}, "electronic_permittivity": 2.59, "inverse_interface_capacitance_m2_per_F": 0.7, "added_oxide_thickness_A": 0.2}, "bulk_crystal": {"method": "The dielectric response of the film's bulk crystal in r²SCAN+rVV10, along the film's normal, at 0 K and in a fixed cell", "program": "our DFT code", "known_error": "Against measurements, the electronic value was 5% too high on average (41 crystals). The static one was a median of 5% off (43), but up to 60% too high where a mode is soft, and over three times too high in rutile.", "pressure_at_this_lattice_GPa": 0.1, "static_permittivity": 8.93, "electronic_permittivity": 2.59}, "structure": {"about": "As relaxed above. The first 128 atoms are the film's.", "cell_in_the_plane_A": [[4.34, 0.0], [0.0, 12.739]], "symbols": "F F Y Y F F F F F F Y Y F F F F F F Y Y F F F F F F Y Y F F F F F F Y Y F F F F F F Y Y F F F F F F Y Y F F F F F F Y Y F F F F F F Y Y F F F F F F Y Y F F F F F F Y Y F F F F F F Y Y F F F F F F Y Y F F F F F F Y Y F F F F F F Y Y F F F F F F Y Y F F F F Ta C Ta C Ta C Ta C Ta C Ta C Ta C Ta C Ta C Ta C Ta C Ta C Ta C Ta C Ta C Ta C Ta C Ta C Ta C Ta C Ta C Ta C Ta C Ta C Ta C Ta C Ta C Ta C Ta C Ta C", "positions_A": "3.15 3.78 43.79; 4.12 0.59 43.79; 4.37 5.15 42.53; 2.90 1.96 42.53; 0.83 2.90 42.58; 2.10 -0.29 42.58; 4.16 0.63 41.22; 3.10 3.82 41.22; 0.90 4.90 40.40; 2.02 1.72 40.40; 0.66 0.41 39.10; 2.26 3.59 39.10; 4.34 2.62 39.10; 2.92 5.81 39.10; 2.04 1.70 37.83; 0.88 4.89 37.83; 3.05 3.82 36.96; 4.21 0.63 36.96; 4.44 5.11 35.69; 2.82 1.93 35.69; 0.75 2.90 35.69; 2.18 -0.29 35.69; 4.21 0.63 34.41; 3.06 3.82 34.41; 0.89 4.89 33.55; 2.04 1.70 33.55; 0.65 0.41 32.27; 2.27 3.59 32.27; 4.35 2.62 32.27; 2.92 5.81 32.27; 2.04 1.70 30.99; 0.89 4.89 30.99; 3.06 3.82 30.13; 4.21 0.63 30.13; 4.44 5.11 28.85; 2.82 1.93 28.85; 0.75 2.90 28.85; 2.17 -0.29 28.85; 4.21 0.63 27.57; 3.06 3.82 27.57; 0.89 4.89 26.71; 2.04 1.70 26.71; 0.65 0.40 25.44; 2.28 3.59 25.43; 4.35 2.62 25.43; 2.92 5.81 25.42; 2.04 1.71 24.16; 0.89 4.88 24.15; 3.07 3.82 23.27; 4.20 0.63 23.32; 4.47 5.11 22.01; 2.82 1.92 22.02; 0.79 2.91 22.01; 2.20 -0.29 22.03; 4.29 0.69 20.83; 3.15 3.80 20.68; 1.05 4.94 19.92; 2.19 1.63 19.83; 0.42 0.53 18.66; 2.51 3.56 18.51; 4.68 2.73 18.71; 2.96 5.85 18.40; 2.95 1.56 17.47; 0.93 4.68 17.46; 3.15 10.15 43.79; 4.12 6.96 43.79; 4.37 11.52 42.53; 2.90 8.33 42.53; 0.83 9.27 42.58; 2.10 6.08 42.58; 4.16 7.00 41.22; 3.10 10.19 41.22; 0.90 11.27 40.40; 2.02 8.09 40.40; 0.66 6.78 39.10; 2.26 9.96 39.10; 4.34 8.99 39.10; 2.92 12.18 39.10; 2.04 8.07 37.83; 0.88 11.26 37.83; 3.05 10.19 36.96; 4.21 7.00 36.96; 4.44 11.48 35.69; 2.82 8.30 35.69; 0.75 9.27 35.69; 2.18 6.08 35.69; 4.21 7.00 34.41; 3.06 10.19 34.41; 0.89 11.26 33.55; 2.04 8.07 33.55; 0.65 6.78 32.27; 2.27 9.96 32.27; 4.35 8.99 32.27; 2.92 12.18 32.27; 2.04 8.07 30.99; 0.89 11.26 30.99; 3.06 10.18 30.13; 4.21 7.00 30.13; 4.44 11.48 28.85; 2.82 8.29 28.85; 0.75 9.26 28.85; 2.18 6.08 28.85; 4.21 7.00 27.57; 3.05 10.18 27.57; 0.88 11.25 26.71; 2.04 8.07 26.71; 0.65 6.78 25.42; 2.27 9.96 25.43; 4.34 8.99 25.43; 2.91 12.17 25.44; 2.04 8.07 24.15; 0.88 11.25 24.15; 3.04 10.17 23.30; 4.22 7.01 23.26; 4.42 11.47 22.02; 2.80 8.29 21.99; 0.72 9.25 22.00; 2.17 6.08 22.04; 4.12 6.96 20.67; 3.00 10.16 20.75; 0.86 11.32 19.91; 1.92 8.07 19.84; 0.67 6.68 18.58; 2.06 9.99 18.58; 4.12 9.09 18.55; 3.03 11.98 18.72; 1.64 8.12 17.30; 1.03 11.73 17.33; 1.09 8.06 6.26; 3.26 8.06 6.00; 3.25 8.06 8.43; 3.25 10.18 8.35; 1.09 8.05 10.60; 3.26 8.05 10.64; 3.27 8.05 12.88; 1.10 8.05 12.85; 1.13 8.07 15.04; 3.30 8.05 15.21; 1.09 12.31 6.26; 3.26 12.31 6.00; 3.25 12.30 8.43; 3.25 1.69 8.35; 1.08 12.31 10.62; 3.25 12.31 10.66; 3.25 12.33 12.93; 1.08 12.31 12.87; 1.08 12.27 15.08; 3.25 12.28 15.25; 3.26 10.18 6.26; 1.09 10.18 6.00; 1.08 10.18 8.43; 1.08 12.30 8.35; 3.26 10.18 10.61; 1.09 10.18 10.64; 1.10 10.18 12.88; 3.27 10.19 12.86; 3.29 10.17 14.97; 1.11 10.16 15.19; 1.09 3.81 6.26; 3.26 3.81 6.00; 3.25 3.81 8.43; 3.25 5.93 8.35; 1.08 3.80 10.62; 3.25 3.81 10.69; 3.24 3.79 12.97; 1.07 3.80 12.90; 1.05 3.84 15.10; 3.22 3.84 15.43; 3.26 1.69 6.26; 1.09 1.69 6.00; 1.08 1.69 8.43; 1.08 3.81 8.35; 3.25 1.69 10.62; 1.08 1.69 10.69; 1.07 1.69 13.02; 3.24 1.69 12.91; 3.22 1.67 15.15; 1.05 1.68 15.38; 3.26 5.94 6.26; 1.09 5.94 6.00; 1.08 5.93 8.43; 1.08 8.06 8.35; 3.25 5.93 10.62; 1.08 5.93 10.65; 1.09 5.93 12.90; 3.26 5.92 12.86; 3.25 5.95 14.99; 1.09 5.96 15.18"}, "run_times": ["structure search with the learned potential PET-MAD and D3 (188 atoms): 498 s on 16 vCPUs (AMD EPYC).", "r²SCAN+rVV10 relaxation of the stack in our DFT code (188 atoms): 681 s on 32 vCPUs (AMD EPYC).", "r²SCAN+rVV10 gating of the stack with frozen ions in our DFT code (188 atoms): 658 s on 32 vCPUs (AMD EPYC).", "r²SCAN+rVV10 gating of the stack with relaxed ions in our DFT code (188 atoms): 2,644 s on 60 vCPUs (Intel Xeon).", "r²SCAN+rVV10 dielectric response of the bulk crystal in our DFT code (16 atoms): 50 s on 16 vCPUs (AMD EPYC)."]}